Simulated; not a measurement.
{"formula": "LaNiGa11", "space_group": "C2/m", "property": "orbital make-up of the electronic states", "method": {"name": "r²SCAN, with Löwdin's projections of the states", "program": "our DFT code", "known_error": "In our tests on 61 crystals, our DFT code and VASP agreed within 0.05 eV on a centre and 1 point on a share nine times in ten, but another choice of orbitals often changes a share by 10 to 60% of itself, and typically moves a centre by 0.1 eV, or by 0.3 for an early metal's d and 0.7 for a metal's p."}, "notes": ["Our DFT code projects the states on free atoms' orbitals, made orthogonal by Löwdin's method, and our own script averages over energy, so counts and shares are approximate.", "A shell's centre is the mean energy of the middle 80% of its filled states, over all its element's atoms, and its marks are the means around their 10% and 90% points. Its count includes its share of the bonds, so a formally empty shell has one too.", "Energies are from the Fermi level, and states are counted down to −12 eV, or −17 for La 5d, Ga 4s and Ga 4p. A shell may have gaps between its marks, so its centre is a mean and needn't be a level. Weight in a distant band can pull a mark far out, and the centre too.", "Densities of states are of both spins, and are converged to about 5%, except beside narrow peaks and in dips. Those at the Fermi level are averaged over about 0.1 eV, so beside a steep edge they take in its tail.", "The rest of the states lies in shells that aren't named, such as most elements' outer s, or in no orbital, as between the atoms. Most metals' empty p shells aren't projected on, so their neighbours' counts and shares take in part of that weight.", "The d shell of La is wide enough to take in part of the neighbours' states, so its weight in the filled states and at the Fermi level can be too high.", "The f shell of La is empty in the free atom, so its count is mixed in from other states, and its weight in the filled states and at the Fermi level depends much on the projection."], "structure": {"cell": {"a": 5.131, "b": 12.117, "c": 7.79, "beta": 106.62}, "sites": [["La", "2a", 0, 0, 0], ["Ni", "2d", 0, 0.5, 0.5], ["Ga", "2c", 0, 0, 0.5], ["Ga", "4e", 0.25, 0.25, 0], ["Ga", "8j", 0.1238, 0.3897, 0.2425], ["Ga", "8j", 0.2132, 0.1719, 0.3712]], "relaxed_in": "r²SCAN", "starting_structure": "a calculated one from the Alexandria database"}, "values": {"filled_shells": {"La 5d": {"electrons_per_atom": 2.1, "centre_eV": -2.72, "lower_mark_eV": -7.4, "upper_mark_eV": -0.5}, "La 4f": {"electrons_per_atom": 0.2, "centre_eV": -1.19, "lower_mark_eV": -4.3, "upper_mark_eV": -0.1}, "Ni 3d": {"electrons_per_atom": 8.9, "centre_eV": -2.18, "lower_mark_eV": -3.7, "upper_mark_eV": -1.1}, "Ga 4s": {"electrons_per_atom": 1.1, "centre_eV": -5.98, "lower_mark_eV": -10.5, "upper_mark_eV": -1.3}, "Ga 4p": {"electrons_per_atom": 1.9, "centre_eV": -4.29, "lower_mark_eV": -9.4, "upper_mark_eV": -0.9}}, "states_at_the_fermi_level_per_eV_per_atom": 0.35, "mean_states_per_eV_per_atom_in_ranges_from_the_fermi_level": {"−1.5 to 0 eV": 0.41, "−0.3 to 0 eV": 0.34, "0 to 0.3 eV": 0.37, "0 to 1.5 eV": 0.42}, "shares_at_the_fermi_level_percent": {"Ga 4p": 52, "Ga 4s": 22, "La 5d": 9, "Ni 3d": 9, "La 4f": 4, "the rest": 4}, "states_at_the_fermi_level_per_eV_per_atom_of_its_element": {"La 5d": 0.43, "La 4f": 0.19, "Ni 3d": 0.41, "Ga 4s": 0.092, "Ga 4p": 0.22}}, "ground_state": {"method": "r²SCAN", "program": "our DFT code", "energy_above_hull_meV_per_atom": 145, "magnetic_order": "none"}, "notes_on_the_results": {"notes": ["Within 1.5 eV of the Fermi level the density of states, per eV and atom and averaged over about 0.1 eV, is highest (0.62) at the upper end of that range. Within 1.5 eV of the Fermi level it is lowest (0.34) at −0.25 eV."]}, "run_times": {"this_property": ["Our DFT code, r²SCAN single point with density of states (13 atoms, 320 k-points, 2,025-point k-mesh for the density of states): 2.3 min on 16 vCPUs (Intel Xeon)."]}}